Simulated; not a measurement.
{"formula": "K2Pb2USe6", "space_group": "C2/m", "property": "band gap", "method": {"name": "HSE06, without phonons or spin–orbit coupling, but for the values that name the coupling", "program": "dft", "known_error": "In our three tests on gaps that end in an empty f level, HSE06 without spin–orbit coupling lay 0 to 1.1 eV above the measured optical gap."}, "notes": ["The change that spin–orbit coupling makes to the gap is from HSE06 made self-consistent with it.", "Coordinates of k are in the reciprocal axes of the conventional cell."], "values": {"band_gap_eV": 1.71, "gap_type": "indirect", "valence_top_at": "zone-boundary point k = (0, 0, 0.5)", "conduction_bottom_at": "zone-boundary point k = (0.5, 0.5, 0)", "least_direct_gap_eV": 1.78, "least_direct_gap_at": "zone-boundary point k = (0.5, 0.5, 0)", "band_gap_with_spin_orbit_eV": 1.47, "least_direct_gap_with_spin_orbit_eV": 1.52}, "structure": {"cell": {"a": 7.486, "b": 12.681, "c": 7.935, "beta": 109.35}, "sites": [["K", "4g", 0, 0.1787, 0], ["Pb", "4h", 0, 0.3319, 0.5], ["U", "2c", 0, 0, 0.5], ["Se", "4i", 0.2203, 0, 0.2929], ["Se", "8j", 0.2249, 0.1499, 0.7097]], "relaxed_in": "r²SCAN+rVV10", "starting_structure": "a calculated one from the Alexandria database"}, "ground_state": {"method": "r²SCAN+rVV10", "program": "dft", "energy_above_hull_meV_per_atom": 57, "band_gap_eV": 0.85, "band_gap_with_spin_orbit_eV": 0.66, "magnetic_order": "none"}, "notes_on_the_results": {"notes": ["The coupling changes the ground state's gap by at most a third, and on average narrows its direct gaps by under a third of the least one, so the bands are taken not to be inverted by it."]}, "run_times": {"this_property": ["HSE06 single point with band energies, 3 runs (11 atoms): from 73 s (18 k-points, bands at 6 k-points) to 6.5 min (45 k-points, bands at 7 k-points) on 16 vCPUs, summing to 11 min.", "HSE06+SOC single point with band energies (11 atoms, 3×3×3 k-mesh, bands at 3 k-points): 14 min on 32 vCPUs (Intel Xeon).", "Together these used 10 vCPU-hours."]}}